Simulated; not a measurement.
{"formula": "Ag2Au5Zn4", "space_group": "P-1", "property": "orbital make-up of the electronic states", "method": {"name": "r²SCAN, with Löwdin's projections of the states", "program": "our DFT code", "known_error": "In our tests on 61 crystals, our DFT code and VASP agreed within 0.05 eV on a centre and 1 point on a share nine times in ten, but another choice of orbitals often changes a share by 10 to 60% of itself, and typically moves a centre by 0.1 eV, or by 0.3 for an early metal's d and 0.7 for a metal's p."}, "notes": ["Our DFT code projects the states on free atoms' orbitals, made orthogonal by Löwdin's method, and our own script averages over energy, so counts and shares are approximate.", "A shell's centre is the mean energy of the middle 80% of its filled states, over all its element's atoms, and its marks are the means around their 10% and 90% points. Its count includes its share of the bonds, so a formally empty shell has one too.", "In our tests against measurement (in arXiv:1505.05245 and arXiv:2007.11150), r²SCAN put the d states of Zn and Cd 1.6 to 3.2 eV too high.", "Energies are from the Fermi level, and states are counted down to −12 eV, or −17 for Zn 3d. A shell may have gaps between its marks, so its centre is a mean and needn't be a level. Weight in a distant band can pull a mark far out, and the centre too.", "Densities of states are of both spins, and are converged to about 5%, except beside narrow peaks and in dips. Those at the Fermi level are averaged over about 0.1 eV, so beside a steep edge they take in its tail.", "These states are calculated without spin–orbit coupling, which would split Au 5d."], "caution": "Some of these results are doubtful; see the notes after them.", "structure": {"cell": {"a": 4.918, "b": 5.547, "c": 7.346, "alpha": 81.17, "beta": 76.71, "gamma": 79.72}, "sites": [["Ag", "2i", 0.2829, 0.1204, 0.6222], ["Au", "1a", 0, 0, 0], ["Au", "2i", 0.2206, 0.6512, 0.5086], ["Au", "2i", 0.4393, 0.2939, 0.9313], ["Zn", "2i", 0.069, 0.5429, 0.1749], ["Zn", "2i", 0.225, 0.0725, 0.2746]], "relaxed_in": "r²SCAN", "starting_structure": "a calculated one from the Alexandria database"}, "values": {"filled_shells": {"Ag 4d": {"electrons_per_atom": 9.9, "centre_eV": -5.05, "lower_mark_eV": -6.6, "upper_mark_eV": -3.5}, "Au 5d": {"electrons_per_atom": 9.8, "centre_eV": -4.63, "lower_mark_eV": -6.5, "upper_mark_eV": -3.2}, "Zn 3d": {"electrons_per_atom": 10.0, "centre_eV": -7.71, "lower_mark_eV": -8.1, "upper_mark_eV": -6.7}}, "states_at_the_fermi_level_per_eV_per_atom": 0.26, "mean_states_per_eV_per_atom_in_ranges_from_the_fermi_level": {"−1.5 to 0 eV": 0.26, "−0.3 to 0 eV": 0.25, "0 to 0.3 eV": 0.26, "0 to 1.5 eV": 0.26}, "shares_at_the_fermi_level_percent": {"Au 5d": 10, "Ag 4d": 3, "Zn 3d": 1, "the rest": 87}, "states_at_the_fermi_level_per_eV_per_atom_of_its_element": {"Ag 4d": 0.035, "Au 5d": 0.058, "Zn 3d": 0.005}}, "ground_state": {"method": "r²SCAN", "program": "our DFT code", "energy_above_hull_meV_per_atom": 85, "magnetic_order": "none"}, "notes_on_the_results": {"notes": ["Within 1.5 eV of the Fermi level the density of states, per eV and atom and averaged over about 0.1 eV, is highest (0.28) at −0.45 eV. Within 1.5 eV of the Fermi level it is lowest (0.24) at +0.95 eV.", "The rest of the states lies in shells that aren't named, such as most elements' outer s, or in no orbital, as between the atoms. At the Fermi level it is so large that the named shells are a poor description. Most metals' empty p shells aren't projected on, so their neighbours' counts and shares take in part of that weight."]}, "run_times": {"this_property": ["Our DFT code, r²SCAN single point with density of states (11 atoms, 280 k-points, 1,680-point k-mesh for the density of states): 45 s on 16 vCPUs (AMD EPYC)."]}}